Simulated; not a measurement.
{"formula": "LaAuGa2Al", "space_group": "Imm2", "property": "Bader charges", "method": {"name": "r²SCAN, with Bader's analysis of the density", "program": "our DFT code", "known_error": "In our tests on over 100 crystals, our DFT code's and VASP's mean charges of an element differed by 0.01 e in the median, and by about 0.3 e at most, in perchlorates, where our DFT code's match a calculation with all the electrons."}, "notes": ["Sites are numbered by element in the order of the structure's list, and are given only where an element's atoms differ by 0.05 e or more.", "A Bader charge is not an oxidation state: in a salt it's usually smaller, and in an alloy it also counts how the atoms share the space.", "Our own script averages the atoms' charges, and gives any maximum of the density on a bond between two like atoms of a non-metal or metalloid to those atoms.", "Electrons between the atoms, as in an electride, count as an atom's unless the density has a maximum there.", "The values leave out spin–orbit coupling."], "values": {"mean_charges_e": {"La": 1.51, "Au": -2.03, "Ga": -0.37, "Al": 1.26}, "charges_of_unlike_sites_e": {"Ga1": -0.74, "Ga2": -0.01}, "mean_basin_volumes_Å3": {"La": 22.7, "Au": 29.6, "Ga": 19.5, "Al": 11.4}}, "structure": {"cell": {"a": 4.324, "b": 4.365, "c": 10.877}, "sites": [["La", "2a", 0, 0, 0], ["Au", "2a", 0, 0, 0.36], ["Ga", "2a", 0, 0, 0.5932], ["Ga", "2b", 0, 0.5, 0.2345], ["Al", "2b", 0, 0.5, 0.7382]], "relaxed_in": "r²SCAN", "starting_structure": "a calculated one from the Alexandria database"}, "ground_state": {"method": "r²SCAN", "program": "our DFT code", "energy_above_hull_meV_per_atom": 0, "magnetic_order": "none"}, "run_times": {"this_property": ["Our DFT code, r²SCAN single point with Bader charges (5 atoms, 864 k-points): 26 s on 4 vCPUs (AMD EPYC)."]}}